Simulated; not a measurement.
{"formula": "Rb3La3USe8", "space_group": "R-3m", "property": "magnetic ordering temperature, exchange couplings and magnons", "method": {"name": "r²SCAN linear response, with a classical Monte Carlo", "program": "The DFT code and UppASD 6.0.2", "known_error": "Our tests had too few crystals with such spins to give its error."}, "notes": ["These values belong to the calculated collinear order, which may well not be the real one, and another order would have others.", "The spins are turned slightly, with all the electrons free to relax, and the energy is mapped on E = −Σ J e·e over pairs of unit vectors, so a positive J favours parallel spins.", "The response is on a k-mesh of 32 points, with 312 empty bands and a smearing of 0.05 eV.", "The Curie–Weiss temperature is much rougher than an ordering temperature, and can have the wrong sign where couplings compete.", "With the same couplings, quantum spins S would have mean-field and Curie–Weiss temperatures (S + 1)/S times as large as these classical ones.", "The remaining notes are on the crystal's structure and ground state.", "A partly filled 5f shell has several states in r²SCAN, and a calculation can end in one that is up to 0.1 eV per atom above the lowest, with another gap and another ranking of the magnetic orders.", "The ground state's moments on uranium are the spins alone, without the orbital moments that spin–orbit coupling brings. The real moments on uranium, and their order, may be quite different, or they may vanish.", "r²SCAN puts the filled 5f levels of uranium too high and the empty ones too low, so the real gap may be much wider than r²SCAN's.", "With spin–orbit coupling a gap in r²SCAN+rVV10 is usually too narrow, so it needn't be nearer the real one than the gap without.", "r²SCAN+rVV10 can choose the wrong magnetic order, or give one to a crystal that really has none."], "caution": "Some of these results are doubtful; see the notes after them.", "structure": {"cell": {"a": 8.761, "c": 23.877}, "sites": [["Rb", "9d", 0.5, 0, 0.5], ["La", "9e", 0.5, 0, 0], ["U", "3a", 0, 0, 0], ["Se", "6c", 0, 0, 0.2652], ["Se", "18h", 0.1588, 0.8412, 0.0651]], "relaxed_in": "r²SCAN+rVV10", "starting_structure": "a calculated one from the Alexandria database"}, "values": {"neel_temperature_K": null}, "ground_state": {"method": "r²SCAN+rVV10", "program": "dft", "energy_above_hull_meV_per_atom": 23, "magnetic_order": "antiferromagnetic", "kind_of_order_is_decided_in_this_method": false}, "notes_on_the_results": {"notes": ["Because of the f moments of U, none of the figures below is given as a value.", "In this calculation it is an insulator. Its spins are U 2.00 μB, with what they induce around them. Spin–orbit coupling is left out, and the functional describes the f moments of U badly, so what follows may be far from the truth.", "The chief couplings in meV, each with the first atom's number of such neighbours and how their spins lie: U–U +0.11 to +0.14 (6 at 8.76 Å, 67% opposed).", "All of one atom's couplings add up to: U −0.14 meV. In such a sum each counts as positive where it favours this order. The model fades them out between 7 and 14 Å, and each sum is of the faded ones, though the chief couplings are given whole. Pairs that the crystal's symmetry relates have different couplings in this order, which no Heisenberg model on a rigid lattice would give. The couplings are therefore averaged, and then add up to: U −0.22 meV. In the model, parallel spins lie 0.41 meV per spin below this order, with the structure held.", "Cooled in UppASD, the model ends in another collinear order, 0.43 meV per spin below this order. In that state the U–U pairs at 8.76 Å that are opposed in this order have a mean cosine of +1.00, and the U–U pairs at 9.43 Å that are parallel in this order have a mean cosine of −1.00. That is for the averaged couplings. With those that were calculated, a small turn lowers this order's energy markedly, so a canted state or another order may lie lower.", "In a classical Monte Carlo (UppASD) the cooled state orders at 1.6 K, against 2.5 K in mean field. That state isn't the collinear order that was calculated. Couplings from small turns may not hold so far from the calculated order, so they suggest only that turning some spins would lower it. The order's stiffness depends on distant couplings, which fade out of the model between 7 and 14 Å, so the Monte Carlo's figure is rough. The Curie–Weiss temperature is +2.3 K for these classical spins.", "In our tests this response put near neighbours' couplings up to about 4 meV too far in favour of the order that it started from. With couplings as weak as these, that can decide whether the order is stable, and raise its temperature and its magnons' energies and speeds.", "The remaining notes are on the crystal's structure and ground state.", "The ground state's band edges weren't searched for again with spin–orbit coupling, so its gap with that may be too wide."]}, "run_times": {"this_property": ["r²SCAN single point (30 atoms, 18 k-points, spin-polarised, light settings): 62 s on 16 vCPUs (Intel Xeon).", "r²SCAN single point with exchange couplings (30 atoms, 32 k-points, spin-polarised): 43 min on 32 vCPUs (Intel Xeon).", "UppASD, classical Heisenberg Monte Carlo temperature scan with the model's ground state (2 spins and 18 couplings per cell, supercells of some thousands of spins): 23 s on 16 vCPUs (AMD EPYC).", "Together these used 24 vCPU-hours."]}}